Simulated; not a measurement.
{"formula": "C10H12MnO4P", "space_group": "P-1", "property": "magnetic ground state among collinear orders", "method": {"name": "r²SCAN+rVV10", "program": "dft", "known_error": "On insulators without a U in our tests, it told rightly whether a magnet has a net moment or is an antiferromagnet in 124 of 135, missed measured ordered moments by 0.4 μB on average, and gave an order to 9 of 22 that really have none. Its competing phases and elements may have used any of our builds. Put on one zero, their energies agreed within 0.13 meV per atom in nine of ten, but about one magnetic run in fifty ended in another state."}, "notes": ["In a crystal of molecules, the gap in r²SCAN+rVV10 was typically 35 to 45% narrower than by G₀W₀ in our tests."], "structure": {"cell": {"a": 8.307, "b": 8.361, "c": 9.504, "alpha": 103.31, "beta": 114.25, "gamma": 102.96}, "sites": [["Mn", "2i", 0.084, 0.404, 0.1624], ["H", "2i", 0.1157, 0.7978, 0.2253], ["H", "2i", 0.1003, 0.8265, 0.5768], ["H", "2i", 0.1599, 0.0903, 0.4961], ["H", "2i", 0.2236, 0.1519, 0.707], ["H", "2i", 0.266, 0.8375, 0.5064], ["H", "2i", 0.3065, 0.9943, 0.0749], ["H", "2i", 0.3633, 0.9634, 0.8691], ["H", "2i", 0.3816, 0.0518, 0.2871], ["H", "2i", 0.3804, 0.7699, 0.7643], ["H", "2i", 0.414, 0.7375, 0.0756], ["H", "2i", 0.4685, 0.337, 0.6724], ["H", "2i", 0.491, 0.1509, 0.5621], ["C", "2i", 0.0195, 0.1857, 0.166], ["C", "2i", 0.0839, 0.529, 0.7844], ["C", "2i", 0.2494, 0.3651, 0.0904], ["C", "2i", 0.2557, 0.4945, 0.3794], ["C", "2i", 0.2433, 0.9029, 0.607], ["C", "2i", 0.2603, 0.0906, 0.6151], ["C", "2i", 0.3906, 0.8002, 0.1769], ["C", "2i", 0.39, 0.9035, 0.7694], ["C", "2i", 0.4107, 0.9905, 0.1893], ["C", "2i", 0.4607, 0.2024, 0.6619], ["P", "2i", 0.1439, 0.673, 0.1177], ["O", "2i", 0.0126, 0.9527, 0.827], ["O", "2i", 0.1833, 0.4776, 0.7478], ["O", "2i", 0.3526, 0.3416, 0.044], ["O", "2i", 0.356, 0.549, 0.5199]], "relaxed_in": "r²SCAN+rVV10", "starting_structure": "a measured one from the Crystallography Open Database"}, "values": {"magnetic_order": "none", "kind_of_order_is_decided_in_this_method": true, "net_moment_μB_per_formula_unit": 0.0}, "ground_state": {"method": "r²SCAN+rVV10", "program": "dft", "energy_above_hull_meV_per_atom": 284}, "notes_on_the_results": {"notes": ["Its volume ends 9% smaller than in the measured structure from which it began. The calculation leaves out thermal and zero-point expansion.", "No moments survive from a start with parallel spins."]}}